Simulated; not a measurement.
{"formula": "CaBi2O5", "space_group": "Pbca", "property": "electric field gradients and quadrupole couplings", "method": {"name": "r²SCAN", "program": "dft", "known_error": "In our tests on 74 crystals, 83 quadrupole couplings of various elements lay typically 10% from the measured ones, and within 25% four times in five, though small ones can be far off."}, "notes": ["The gradients are for atoms at rest. Vzz is the tensor's principal value of largest size. A coupling is the size of eQVzz/h, for the isotope's tabulated quadrupole moment Q (Stone, IAEA, INDC(NDS)-0833, 2021, and for Bi arXiv:2503.19488). A site's number counts its element's sites in the structure's order. The gradients are calculated with harder PAW data than usual, which can change the gradients at elements other than Bi by about a tenth.", "Spin–orbit coupling is left out, which can move the gradients at and beside Bi. In our tests it moved some heavy elements' by next to nothing, and Bi's in Bi₂Se₃ by over half."], "caution": "Some of these results are doubtful; see the notes after them.", "structure": {"cell": {"a": 5.641, "b": 16.486, "c": 10.571}, "sites": [["Ca", "8c", 0.0061, 0.0918, 0.1449], ["Bi", "8c", 0.0255, 0.7606, 0.147], ["Bi", "8c", 0.0543, 0.5613, 0.8767], ["O", "8c", 0.0915, 0.1707, 0.6915], ["O", "8c", 0.219, 0.0049, 0.7309], ["O", "8c", 0.1579, 0.0544, 0.4594], ["O", "8c", 0.2516, 0.6851, 0.2688], ["O", "8c", 0.3192, 0.6258, 0.9592]], "relaxed_in": "r²SCAN", "starting_structure": "a calculated one from the Materials Project"}, "values": {"sites": {"Ca": {"Vzz_1e21_V_per_m2": -2.11, "asymmetry": 0.58, "isotope": "43Ca", "quadrupole_coupling_size_MHz": 2.08, "highest_NQR_line_MHz": 0.431}, "Bi1": {"Vzz_1e21_V_per_m2": -51.6, "asymmetry": 0.31, "Vzz_axis": "at 39° to its shortest bond (to O)", "isotope": "209Bi", "quadrupole_coupling_size_MHz": 527, "highest_NQR_line_MHz": 87.1}, "Bi2": {"Vzz_1e21_V_per_m2": -20.9, "asymmetry": 0.61, "Vzz_axis": "towards a neighbouring O", "isotope": "209Bi", "quadrupole_coupling_size_MHz": 213, "highest_NQR_line_MHz": 34.4}, "O1": {"Vzz_1e21_V_per_m2": -10.6, "asymmetry": 0.75, "isotope": "17O", "quadrupole_coupling_size_MHz": 6.58, "highest_NQR_line_MHz": 1.82}, "O2": {"Vzz_1e21_V_per_m2": 10.9, "asymmetry": 0.67, "isotope": "17O", "quadrupole_coupling_size_MHz": 6.75, "highest_NQR_line_MHz": 1.88}, "O3": {"Vzz_1e21_V_per_m2": 9.01, "asymmetry": 0.93, "isotope": "17O", "quadrupole_coupling_size_MHz": 5.57, "highest_NQR_line_MHz": 1.49}, "O4": {"Vzz_1e21_V_per_m2": -5.47, "asymmetry": 0.97, "isotope": "17O", "quadrupole_coupling_size_MHz": 3.39, "highest_NQR_line_MHz": 0.901}, "O5": {"Vzz_1e21_V_per_m2": 13.5, "asymmetry": 0.09, "isotope": "17O", "quadrupole_coupling_size_MHz": 8.35, "highest_NQR_line_MHz": 2.5}}}, "ground_state": {"method": "r²SCAN", "program": "dft", "energy_above_hull_meV_per_atom": 8, "magnetic_order": "none"}, "notes_on_the_results": {"notes": ["By Löwdin's projections, Bi1's p orbital along the axis of Vzz holds 0.68 electrons, and the two across it 0.52 each on average; Bi2's p orbital along the axis of Vzz holds 0.57 electrons, and the two across it 0.56 each on average. These counts move charge from anions to cations, so they compare only between sites with like neighbours, and to about 0.03 electron. In our tests an imbalance of under 0.2 electron followed the gradient poorly.", "Where the asymmetry is near 1, Vzz's sign and axis say little.", "The remaining notes are on the crystal's structure and ground state.", "The crystal's relaxation moved far from the starting structure.", "At its size, the gap in r²SCAN is typically 20 to 40% too narrow, by our tests, and can be under half the real one."]}, "run_times": {"this_property": ["r²SCAN single point with electric field gradients (64 atoms, 48 k-points, 800 eV cutoff): 2.1 min on 16 vCPUs (AMD EPYC).", "r²SCAN single point (64 atoms, 48 k-points): 65 s on 16 vCPUs (AMD EPYC).", "Together these used 51 vCPU-minutes."]}}